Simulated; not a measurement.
{"formula": "Rb2AgCl3", "space_group": "Pnma", "property": "relaxed structure and formation energy", "method": {"name": "r²SCAN+rVV10", "program": "dft", "known_error": "On compounds with a large volume per atom in our tests, it missed measured formation enthalpies by 0.06 eV per atom and volumes by 1.7% on average. Its competing phases and elements may have used any of our builds. Put on one zero, their energies agreed within 0.13 meV per atom in nine of ten, but about one magnetic run in fifty ended in another state."}, "notes": ["A learned potential took the relaxation's first steps, and DFT finished it. No distortion of lower symmetry was looked for, except any that an order of spins or orbitals brings, so the crystal may be unstable against one.", "The hull is built from a list of measured and predicted phases of these elements, in the same method. Most of those were relaxed by a learned potential and then loosely by DFT, which in a few left the potential's cell as it was.", "In our tests the cohesive energies of 22 transition metals missed by 0.4 eV per atom on average, and a compound carries its elements' errors in proportion.", "A label such as Rb1 counts that element's sites, in the structure's order.", "The formation energy is relative to bcc Rb, fcc Ag and Cl₂ molecules.", "Our list of phases has no other structure of this formula, so none was compared.", "r²SCAN+rVV10 puts Cu's and Ag's filled d levels too high, so such a compound's gap is typically 1 to 2 eV too narrow, and can close."], "structure": {"cell": {"a": 9.065, "b": 4.446, "c": 17.639}, "sites": [["Rb", "4c", 0.0723, 0.25, 0.2122], ["Rb", "4c", 0.2434, 0.25, 0.9584], ["Ag", "4c", 0.1231, 0.25, 0.6328], ["Cl", "4c", 0.0057, 0.25, 0.4023], ["Cl", "4c", 0.1925, 0.25, 0.7752], ["Cl", "4c", 0.3831, 0.25, 0.5732]], "relaxed_in": "r²SCAN+rVV10", "before_relaxation": {"source": "a measured one from the Crystallography Open Database", "space_group": "Pnma", "cell": {"a": 9.205, "b": 4.482, "c": 17.874}, "sites": [["Rb", "4c", 0.0786, 0.25, 0.2128], ["Rb", "4c", 0.2391, 0.25, 0.9562], ["Ag", "4c", 0.1213, 0.25, 0.6311], ["Cl", "4c", 0.0066, 0.25, 0.4026], ["Cl", "4c", 0.1847, 0.25, 0.7729], ["Cl", "4c", 0.3784, 0.25, 0.5727]]}}, "values": {"formation_energy_eV_per_atom": -1.755, "energy_above_hull_meV_per_atom": 0, "cohesive_energy_eV_per_atom": 3.22, "band_gap_eV": 3.49, "gap_is_direct": true, "least_direct_gap_eV": 3.49, "density_g_per_cm3": 3.6, "volume_Å3_per_atom": 29.62, "magnetic_order": "none", "dimensions_of_bonding": 3, "is_polar": false, "nearest_neighbours_Å": {"Ag–Cl": 2.58, "Rb–Cl": 3.22}, "neighbours": {"Rb1": "7 Cl at 3.27 to 3.41 Å", "Rb2": "7 Cl at 3.22 to 3.42 Å", "Ag": "4 Cl (1 at 2.58 and 3 at 2.59 Å) [AgCl₄ tetrahedron, angles 100 to 118°]", "Cl1": "2 Ag at 2.59 Å (118° apart) and 4 Rb (2 at 3.33, 1 at 3.41 and 1 at 3.42 Å)", "Cl2": "1 Ag at 2.59 Å and 5 Rb (1 at 3.26, 2 at 3.27 and 2 at 3.28 Å)", "Cl3": "1 Ag at 2.58 Å and 5 Rb (2 at 3.22, 1 at 3.31 and 2 at 3.33 Å)"}, "shortest_distances_of_other_pairs_Å": {"Rb–Ag": 3.8}, "lowest_mixture_of_other_formulas": [{"formula": "Rb2Ag3Cl5", "space_group": "C2/m", "share_of_atoms": 0.556, "formation_energy_eV_per_atom": -1.319, "structure_is_from": "Alexandria"}, {"formula": "RbCl", "space_group": "Pm-3m", "share_of_atoms": 0.444, "formation_energy_eV_per_atom": -2.282, "structure_is_from": "the Materials Project"}], "energy_above_that_mixture_meV_per_atom": -9}, "measured": ["Measured at an unlisted temperature: a = 9.205 Å, b = 4.482 Å and c = 17.874 Å (Hasselgren and Jagner, Acta Crystallographica C, 1999; COD 2008760). The relaxed volume is 3.6% smaller. In the measured cell, the relaxed fractional coordinates put every atom within 0.09 Å of its measured place."], "notes_on_the_results": {"notes": ["Through its 4 Cl, Ag shares corners with 2 Ag (Ag–Cl–Ag 118°). That count leaves out Rb.", "The RbCl in the mixture lies 5 meV per atom below its usual form, which is in space group Fm-3m (COD 9009736).", "No moments survive from a start with parallel spins.", "The band gap is direct, at Γ."]}, "run_times": {"relaxation_and_ground_state": ["The learned potential PET-MAD, first guess at the structure, which DFT may not use (24 atoms): 11 s on 4 vCPUs (AMD EPYC).", "r²SCAN+rVV10 single point (24 atoms, 12 k-points, spin-polarised): 34 s on 4 vCPUs (AMD EPYC).", "r²SCAN+rVV10 single point (24 atoms, 56 k-points): 17 s on 16 vCPUs (AMD EPYC).", "r²SCAN+rVV10 relaxation (24 atoms, 12 k-points, 5 steps): 13 s on 16 vCPUs (AMD EPYC).", "r²SCAN+rVV10 single point with band energies (24 atoms, 12 k-points, bands at 32 k-points): 12 s on 16 vCPUs (AMD EPYC).", "r²SCAN+rVV10 single point with band energies (24 atoms, 12 k-points, bands at 4 k-points): 19 s on 4 vCPUs (AMD EPYC).", "Together these used 15 vCPU-minutes."]}}